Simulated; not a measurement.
{"fragment": "CH3CH2C", "formula": "C3H5", "face": "CoSi(100)", "about": "Part of a network of reactions for the thermal atomic layer deposition of CoSi on itself. The slab was cut from the crystal at rev-vdW-DF2's lattice (a = 4.419 Å), and is 7.5 Å thick, with its lowest 50% of atoms held and Co and Si outermost. In rev-vdW-DF2 it had the lowest surface energy, by only 1 to 3%, of 29 endings of 6 low-index faces that aren't polar, each in its smallest cell, at chemical potentials midway between those of the film's equilibria with its two neighbouring solids. In rev-vdW-DF2's tests of this slab with Cl, CO and an adatom, a finer k-mesh than the energies' moved an energy of adsorption by up to 0.008 eV (0.5%), a wider cell (where the site was the same) by 0.005 eV (0.3%), and more held layers by 0.01 eV (0.7%), where the percentages are of those energies' mean size. The clean slab has no moment in rev-vdW-DF2, but r²SCAN+rVV10 has a magnetic state that is 20 meV an atom lower, which isn't used.", "method": "Plane-wave PAW DFT. rev-vdW-DF2 made the structures and vibrations, from starts that learned potentials proposed, and r²SCAN+rVV10, optB88-vdW and RPBE are single points on those structures. optB88-vdW is close kin to rev-vdW-DF2, so their agreement shows little, and RPBE has no dispersion, so it binds large fragments too weakly. A star marks what is adsorbed. Each fragment is alone in its cell on a clean face, where a film that grows is crowded and rough. Energies are electronic, with no zero-point energy unless they say so. The slab is Co48Si48, with its lowest 48 atoms held, in a cell of 1.17 nm² by 25 Å, with a dipole correction. Its k-mesh is 2×2 shifted for structures and 3×3 for energies, which are extrapolated from a Gaussian smearing of 0.2 eV. Each energy had a search for lower electronic states. rev-vdW-DF2's also tested for a magnet, and the other methods have spin only where it found one. Free molecules and solids were relaxed in rev-vdW-DF2 too, in cells and meshes of their own, and each method has one cutoff for them and the slab. Atoms count as bonded within 1.22 times the sum of their covalent radii plus 0.1 Å, and hollows of different stacking aren't told apart. Wavenumbers are with the slab held still, so by the reduced mass the stretch of a bond to one of its atoms is too low, by up to about half where that atom is much the lighter.", "search": "The learned potential PET-MAD relaxed 112 starts, which were made by docking it at random sites. It then tried 64 changes to the lowest. Another learned potential relaxed 144 more starts. DFT relaxed 4 of the proposed structures.", "known_errors": ["Against 9 binding energies of H, O and small molecules on Ru, Rh and Ir, derived from measurements, the mean absolute error was 0.33 eV (29% of the mean size) in rev-vdW-DF2, 0.49 (43%) in r²SCAN+rVV10, 0.33 (29%) in optB88-vdW and 0.29 (25%) in RPBE. In rev-vdW-DF2, all of them were too strong. RPBE's error is mostly that of NH₃ and two alkanes, which it binds too weakly or not at all. In rev-vdW-DF2, 7 differences between them of over 0.2 eV (0.61 on average) were 25% off, and 100% had the right sign. So rev-vdW-DF2 missed our pass mark (0.2 eV and 25%, with differences under 50% off and 85% right in sign). Trends between faces are barely tested. No measured case had a halogen, a precursor or a large ligand, or was on Mo or a compound.", "A random 75 early fragments were searched again, about three times as hard and from another seed. In rev-vdW-DF2 that found a state over 0.1 eV lower (3% of a mean formation energy) in 6 of them, by at most 0.8 eV. The larger ones among them had had about 50 to 65 starts on PET-MAD, where later ones have 112."], "first_starts_that_became_something_else_on_PET-MAD": {"CH3CCH* + H*": 1}, "formation_energy_eV": {"reaction": "3 CH4(g) → CH3CH2C* + 3.5 H2(g)", "rev-vdW-DF2": 2.24, "r²SCAN+rVV10": 2.35, "optB88-vdW": 2.25, "RPBE": 3.45, "range": "1.21 eV, 47% of their mean size (0.11 eV without RPBE)", "signs": "agree"}, "in_rev-vdW-DF2": {"bonded": "C to 2 Co and 2 Si", "bonds_to_the_slab_Å": {"C1–Si(s)": [1.82, 1.91], "C1–Co(s)": [2.17, 2.23]}, "own_bonds_Å": {"C1–C2": 1.52, "C2–H3": 1.11, "C2–H4": 1.1, "C2–C5": 1.52, "C5–H6": 1.1, "C5–H7": 1.1, "C5–H8": 1.14}, "bader_charge_e": -1.5, "bader_charges_e": {"C1": -1.58, "C2": 0.08, "H3": 0.01, "H4": 0.01, "C5": 0.01, "H6": 0.02, "H7": 0.02, "H8": -0.06}, "work_function_eV": {"clean": 4.79, "with_it": 4.37}, "d_band_centre_of_the_bonded_atoms_when_clean_eV": -1.2, "largest_move_of_a_slab_atom_Å": 0.32, "wavenumbers_cm-1": "108 141 161 277 326 382 476 697 734 915 991 1048 1078 1226 1284 1314 1393 1409 1458 2572 2898 2929 2965 3025", "poses_and_their_eV_above_it_on_the_structures_mesh": [["C to 2 Co and 2 Si", 0.0], ["C to 2 Co and 2 Si", 0.07], ["C to 2 Co and 2 Si", 0.08], ["C to 2 Co and 1 Si", 0.32]], "structure_Å": "C1 0.00 0.00 0.66; C2 -0.26 -0.41 2.11; H3 0.50 0.07 2.75; H4 -1.24 0.01 2.42; C5 -0.25 -1.91 2.38; H6 -0.49 -2.13 3.43; H7 0.71 -2.38 2.14; H8 -1.09 -2.43 1.82; Co(s) -1.66 -0.22 -0.81; Si(s) 0.46 -1.22 -0.74; Si(s) -0.13 1.72 0.08; Co(s) 2.02 0.40 -0.03"}, "run_times": ["a search for a fragment's poses with the learned potential PET-MAD (104 atoms): 715 s on 16 vCPUs (AMD EPYC).", "relaxations with a learned potential, and not DFT (104 atoms): 20 s on one shared H100.", "rev-vdW-DF2 relaxation of a slab, 5 runs (96 to 104 atoms): 26 to 172 s each on 16 vCPUs (AMD EPYC).", "rev-vdW-DF2 single point on a slab, with a search for lower electronic states, 3 runs (96 to 104 atoms): 18 to 773 s each on 16 vCPUs (AMD EPYC).", "r²SCAN+rVV10 single point on a slab, with a search for lower electronic states, 2 runs (96 to 104 atoms): 173 to 247 s each on 16 vCPUs (AMD EPYC).", "optB88-vdW single point on a slab, with a search for lower electronic states, 2 runs (96 to 104 atoms): 42 to 77 s each on 16 vCPUs (AMD EPYC).", "RPBE single point on a slab, with a search for lower electronic states, 2 runs (96 to 104 atoms): 36 to 65 s each on 16 vCPUs (AMD EPYC).", "rev-vdW-DF2 force constants of an adsorbate by finite differences in the DFT code, 2 runs (104 atoms): 550 to 600 s each on 16 vCPUs (AMD EPYC)."]}